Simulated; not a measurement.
{"formula": "Ba2AgSb", "space_group": "Fm-3m", "property": "point defect", "of": {"defect": "Ge on Sb's site"}, "method": {"name": "HSE06 supercell at one k-point, with the atoms held where r²SCAN+rVV10 left them after a search in PBEsol, and corrected for its size", "program": "VASP 6.6.1, with our DFT code for the band gap and the permittivities, and pydefect 0.10.1 for the correction"}, "notes": ["Charges from +1 to −1 were calculated, in a supercell of 48 atoms whose images lie 11.7 Å apart. There, at one mean-value k-point, away from Γ, VASP relaxed eight defect structures with PBEsol, and then, with r²SCAN+rVV10, the best at each charge that the defect held. A relaxation stops, often at its first step in the second functional, once it is predicted to gain under 4 meV more in the first or 8 meV in the second, and that gain is counted. One that runs out of steps may have up to 50 meV left. The size correction (after Kumagai and Oba) uses a static permittivity of 34.", "Only the nearest neighbours are listed, so longer bonds may be left out.", "A shallow level's depth isn't the hybrid's own, since the model takes its mass and permittivity from the study in r²SCAN."], "caution": "Some of these results are doubtful; see the notes after them.", "values": {"host_band_gap_eV": 0.48, "stable_charges": [0, -1], "transition_levels": [{"charges": "0/-1", "above_valence_band_eV": 0.0, "below_conduction_band_eV": 0.48, "kind": "shallow acceptor"}]}, "structure": {"cell": {"a": 8.259}, "sites": [["Ba", "8c", 0.25, 0.25, 0.25], ["Ag", "4a", 0, 0, 0], ["Sb", "4b", 0.5, 0.5, 0.5]], "relaxed_in": "r²SCAN+rVV10", "starting_structure": "a calculated one from the Alexandria database"}, "ground_state": {"method": "r²SCAN+rVV10", "program": "our DFT code", "energy_above_hull_meV_per_atom": 48, "magnetic_order": "none"}, "notes_on_the_results": {"notes": ["VASP then ran HSE06 on two of the defect's structures and on the perfect cell, with the atoms held. Those are the states that were stable in r²SCAN or might become so, and the hybrid hasn't tested any other charge. The valence-band top is the perfect cell's highest level, moved by r²SCAN's step from its k-point to the true top, and the gap of 0.5 eV is HSE06's by our DFT code. These values leave out spin–orbit coupling, which hardly changes the ground state's gap.", "As the Fermi level rises through the gap, the defect's charge goes from 0 to −1. (0/−1) is shallow: no deeper state of its hole was found, and a hydrogen-like model with a calculated band mass of 0.22 free-electron masses binds it by under 0.01 eV. No positive state was found to be stable in the gap.", "Counting from the valence-band top, the study from r²SCAN+rVV10's energies, in the same gap, has (0/−1) shallow, under 0.01 eV from the valence-band top by a hydrogen-like model.", "At a charge of −1, it has 8 Ba at 3.48 to 3.52 Å and 6 Ag at 4.10 Å, where Sb had 8 Ba at 3.58 Å and 6 Ag at 4.13 Å.", "In HSE06 some of the charge is in a band at a charge of 0, so that state is left out.", "These further numbers aren't settled. A state at a charge of 0 isn't counted, since some of the charge is in a band. If it is counted, then by HSE06's own states, at 0 and −1, (0/−1) lies 0.10 eV above the valence-band top. The energy of so spread a hole depends on the cell. At its one k-point, the perfect crystal's highest filled level lies 0.16 eV below the valence-band top, and the hole gains up to 0.08 eV by exchange with itself.", "The remaining notes are on the crystal's structure and ground state.", "In r²SCAN+rVV10, a gap as narrow as this crystal's is often half the real one, or less."], "on_the_method": {"known_error": "Only two deep acceptors' levels were checked, which were 0.06 and 0.13 eV deeper than measured."}}, "run_times": {"this_property": ["Our DFT code, r²SCAN single point, 2 runs (4 atoms): 5 s (4×4×4 k-mesh) and 6 s (7×7×7 k-mesh) on 4 vCPUs (AMD EPYC).", "Our DFT code, r²SCAN single point with band energies, 4 runs (4 atoms, 6×6×6 k-mesh): from 5 s (bands at 7 k-points) to 8 s (bands at 49 k-points) on 4 vCPUs (AMD EPYC), summing to 26 s.", "Our DFT code, HSE06 single point with band energies (4 atoms, 5×5×5 k-mesh, bands at 5 k-points): 57 s on 16 vCPUs (AMD EPYC).", "Our DFT code, r²SCAN single point with band energies (4 atoms, 5×5×5 k-mesh, bands at 4 k-points): 5 s on 4 vCPUs (Intel Xeon).", "Our DFT code, r²SCAN DFPT Γ-point phonons, permittivity and Born charges with their ground state (4 atoms, 6×6×6 k-mesh, 9×9×9 k-mesh for the density and further k-points of its own for the field's response): 98 s on 4 vCPUs (Intel Xeon).", "pydefect, finite-size charge corrections, 8 runs: 2 to 4 s each on 4 vCPUs, summing to 18 s.", "Its runs, timed or not, include those on the perfect crystal, and the semilocal search for the defect's structures."]}}